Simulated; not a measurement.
{"property": "formation energy and charge levels of a defect in a 2D semiconductor or insulator", "host": "monolayer GeSe (puckered)", "formula": "GeSe", "defect": "a vacancy on a site of Ge", "symbol": "v_Ge", "series": ["Atoms on a site of Ge, in monolayer GeSe, with what is put in changing", "Monolayers with a vacancy on the site of a cation, with the host changing"], "method": "Plane-wave PAW DFT in our DFT code, on a free-standing monolayer that repeats only in its plane, with no symmetry and no vibrations. r²SCAN+rVV10 made 97 rough relaxations in a cell of 48 sites at one k-point, from different sites, remade bonds, random moves and net spins, and from the lowest neutral shapes among 120 relaxations in the learned potential PET-MAD and in another. r²SCAN+rVV10 relaxed the lowest few at each charge in the main cell of 100 sites at Γ, and HSE06, which has no dispersion here, relaxed the lowest few of those, and each charge's shape at the next. r²SCAN+rVV10 also tried HSE06's lowest. rev-vdW-DF2 relaxed only r²SCAN+rVV10's lowest, or failing that HSE06's. Each of these three functionals has its own lattice, which is held. Forces were brought under 0.025 eV/Å. The charges from −2 to +2 were tried. The screened hybrid is a single point on HSE06's structure. It is r²SCAN with a share of exact exchange that follows the sheet's calculated screening, from 8% at short range to 100% at long range. Spin–orbit coupling is only in the values that name it, which are single points with any moment along the normal. Each listed charge's lowest state in the main cell was tested by our DFT code's search for lower electronic states. A charged cell is corrected to a lone defect by our own form of the dielectric-slab correction (after Komsa and others, Phys. Rev. X 4, 031044), with r²SCAN+rVV10's static polarisabilities and the far atoms' potentials.", "lab_check_and_known_error": "This kind missed its lab check for levels, sites and ionisation energies, and passed it for the type of doping. The levels were measured by tunnelling in Mo and W dichalcogenides on substrates, while these sheets are free, and are themselves uncertain by 0.1 to 0.35 eV. With spin–orbit shifts added, HSE06's one-electron levels missed 21 measured depths by 0.30 eV on average (14% of the gap, against a mark of 10%), mostly by being shallower, and ordered 87% of clearly different pairs rightly. Its charge transition levels missed 12 by 0.29 eV (15%), the screened hybrid's by 0.27 (14%), and both ordered only 55% rightly. HSE06 had the measured type of doping in 24 of 26 cases, and the site, shape or spin in 10 of 14, some of them measured on thicker crystals, and two hosts' ionisation energies missed by 3% on average. Before doubtful measurements were set aside those were 25 of 29, 10 of 15 and, for three hosts, 6%. No formation energy was checked against a measurement. In r²SCAN+rVV10, and mostly in Mo and W dichalcogenides, a cell about twice as large moved formation energies and levels by 0.02 eV on average (under 1% of the mean energy or gap), though a shallow carrier's can move by 0.2. In that functional VASP repeated 49 formation energies to 0.02 eV on average (0.7% of their mean size), and 99 levels to under 0.01 eV (0.3% of the gap). In 59 cases from across this kind, a search with three times the starts found an HSE06 state that was over 0.1 eV lower (4% of a typical gap) at 10 of 195 charges, by up to 0.85 eV, though at none in a Mo or W dichalcogenide.", "definitions": "A defect counts as named while its guests stay near their sites and no other atom leaves its own by most of a bond. Other defects of the same atoms, such as swaps, weren't searched in full. Charge transition levels are thermodynamic, between the lowest shapes and spins found at each charge, and include the weakly screened energy of charging a sheet in vacuum. Of the band gaps, only the screened hybrid's and G₀W₀'s have that energy too, so a level just beyond another method's edge (a negative depth) can be inside a free sheet's gap. The screened hybrid's depths can be a few tenths of an eV too large, as its gap is mostly wider than G₀W₀'s and lacks spin–orbit coupling. A substrate or a dielectric would narrow the gap, and make donors and acceptors shallower. A carrier spreads over the cell if its mean weight on the outer half of the atoms is over 60% of that on all. A charge that is only such a carrier isn't counted, and a method that doesn't hold a charge has no value for its levels. A defect that is positive at mid-gap acts as a donor, and one that is negative as an acceptor, while a neutral one may still be a deep trap. There two charges are given where a level lies within 0.1 eV, and a neutral defect's spread carrier counts as given up. The screening length is 2π times the in-plane polarisability. One-electron levels are Kohn–Sham eigenvalues above that method's valence band, aligned by the far atoms with no charge correction. They're among the ten bands on either side of the last filled one, less those that spread over the cell. Without spin or spin–orbit coupling each holds two electrons. HSE06's solid reservoirs have r²SCAN+rVV10's cells, which are scaled to its own minimum unless they hold layers, chains or molecules. In a limit that is rich in one of the host's elements, the monolayer sets the other's, and no further compound is considered. A method in which the monolayer is unstable against its elements has no such limits. Heights count from the bent sheet, and nearest atoms are in Å from the defect's middle, with z along the normal. Moments are Hirshfeld's. A small v is a vacancy.", "notes": ["v_Ge(+2) fits the model of its charge poorly, so its correction is less sure.", "v_Ge(-2) fits the model of its charge poorly, so its correction is less sure.", "In the screened hybrid the charge +2 is stable over less than 0.15 eV, which is within the method's error.", "In the screened hybrid the charge -1 is stable over less than 0.15 eV, which is within the method's error."], "host_values": {"lattice_constants_Å": {"HSE06": [3.798, 4.605], "r²SCAN+rVV10": [3.765, 4.633], "rev-vdW-DF2": [3.96, 4.285]}, "bonds_in_HSE06_Å": {"Ge–Se": [2.52, 2.57]}, "band_gap_eV": {"HSE06": 1.91, "r²SCAN+rVV10": 1.61, "rev-vdW-DF2": 1.19, "r²SCAN+rVV10 with spin–orbit coupling": 1.57, "G₀W₀ from r²SCAN, on HSE06's structure": 2.65}, "valence_band_from_the_vacuum_eV": {"HSE06": -5.12, "r²SCAN+rVV10": -4.99, "rev-vdW-DF2": -4.71, "r²SCAN+rVV10 with spin–orbit coupling": -4.97}, "static_screening_length_in_r²SCAN+rVV10_Å": 46.0, "carriers_trapped_by_the_perfect_sheet": {"about": "In the same cells and methods, the sheet with no defect was searched for a pair of holes or of electrons that traps itself, from joined atoms and broken bonds, and in HSE06 for a single carrier, from a few distortions. A positive depth means that they are lower trapped than in the band, and a negative one that the state is metastable. No barrier to trapping was calculated, and none of this was checked against a measurement.", "states": [{"carriers": "an electron", "structure_in_HSE06": "No bond is made or broken. The largest moment is 0.23 μB, on Ge.", "transition": "(0/-1)", "below_the_conduction_band_eV": {"HSE06": -0.34}}, {"carriers": "two electrons", "structure_in_HSE06": "Of the host's atoms, these have drawn together: Ge–Ge from 3.94 to 2.61 Å, Ge–Se from 3.45 to 2.61 Å and Ge–Se from 3.45 to 2.74 Å. Of the host's atoms, these have drawn apart: Ge–Se from 2.57 to 3.12 Å, Ge–Se from 2.57 to 3.16 Å and Ge–Se from 2.57 to 3.47 Å. The sheet bends by 0.3 Å across the cell.", "transition": "(0/-2)", "below_the_conduction_band_eV": {"HSE06": -0.17, "r²SCAN+rVV10": -0.33}}]}, "formation_energy_eV_per_formula_unit": {"HSE06": -0.36, "r²SCAN+rVV10": -0.17, "rev-vdW-DF2": -0.29}}, "formation_energy_when_neutral_eV": {"from diamond-structure Ge": {"HSE06": 0.73, "r²SCAN+rVV10": 0.8, "rev-vdW-DF2": 0.97}, "Ge-rich": {"HSE06": 0.73, "r²SCAN+rVV10": 0.8, "rev-vdW-DF2": 0.97}, "Se-rich": {"HSE06": 0.37, "r²SCAN+rVV10": 0.63, "rev-vdW-DF2": 0.68}}, "states": [{"charge": 2, "method": "HSE06", "net_spin_μB": 0, "structure": "One Ge lies 1.04 Å inwards and 1.28 Å sideways from a site of Ge, with 4 Se at 2.29, 2.39, 2.42 and 2.46 Å. One Se lies 0.45 Å outwards and 1.03 Å sideways from a site of Se, with 3 Ge at 2.40, 2.62 and 2.74 Å. A site of Ge is empty, and around it Se–Se is 3.94 Å, against 3.79 Å in the perfect sheet. The sheet bends by 0.3 Å across the cell.", "Bader_charges_e": ["Ge +1.03", "Se -0.60"], "charge_correction_eV": 2.19, "nearest_atoms": ["Ge -1.37 0.85 -0.42", "Se 2.77 -2.75 1.39", "Se -1.38 -1.30 0.78", "Se 0.17 0.87 -2.13", "Ge 2.07 -2.37 -1.10", "Se -1.54 2.56 1.24", "Ge 3.81 -4.71 0.50", "Se -3.61 0.41 -1.23", "Ge 4.14 -0.37 1.18", "Ge -3.73 -0.17 1.27", "Ge 0.11 -4.70 1.16", "Se 2.11 2.56 0.93", "Se -3.49 4.95 -1.22", "Se 0.26 4.96 -1.25", "Ge -1.65 -2.41 -1.58", "Se 6.13 -1.88 0.97", "Se 4.00 -3.99 -1.75", "Se 2.10 -6.34 0.95", "Se 3.99 0.21 -1.26", "Ge -5.42 2.33 -1.33", "Se 0.20 -4.14 -1.29", "Ge -3.47 4.38 1.20", "Ge 0.34 4.35 1.18"], "next_states_found": [{"higher_by_eV": {"HSE06": 0.64}, "net_spin_μB": 0, "structure": "One Se lies 0.44 Å outwards and 1.14 Å sideways from a site of Se, with 3 Ge at 2.41, 2.62 and 2.72 Å. A site of Ge is empty, and around it Se–Se is 3.79 Å, against 3.79 Å in the perfect sheet. Those two sites are 2.57 Å apart. The sheet bends by 0.5 Å across the cell."}]}, {"charge": 1, "method": "HSE06", "net_spin_μB": 1, "structure": "One Se lies 0.41 Å outwards and 1.12 Å sideways from a site of Se, with 3 Ge at 2.41, 2.63 and 2.72 Å. A site of Ge is empty, and around it Se–Se is 3.70 Å, against 3.79 Å in the perfect sheet. Those two sites are 2.57 Å apart. The sheet bends by 0.4 Å across the cell.", "largest_moments_μB": ["Se 0.22", "Ge 0.09", "Ge 0.08", "Se 0.08"], "Bader_charges_e": ["Se -0.60"], "charge_correction_eV": 0.55, "nearest_atoms": ["Se 1.06 -1.19 1.39", "Ge 0.34 -0.75 -1.10", "Se -1.50 2.07 -1.01", "Ge 2.12 -3.13 0.44", "Ge 2.39 1.18 1.29", "Se -3.29 -0.48 0.97", "Ge -1.60 -3.02 1.05", "Se 0.42 4.27 1.35", "Se -3.38 4.31 1.34", "Se 4.41 -0.28 1.02", "Se 2.33 -2.33 -1.78", "Ge -5.10 1.23 1.27", "Se 2.25 1.92 -1.11", "Se 0.42 -4.76 0.85", "Ge 0.35 3.68 -1.09", "Ge -3.29 3.74 -1.11"]}, {"charge": 0, "method": "HSE06", "net_spin_μB": 0, "structure": "One Ge lies 1.09 Å inwards and 1.33 Å sideways from a site of Ge, with 4 Se at 2.30, 2.39 and 2.45 (×2) Å. A site of Ge is empty, and around it Se–Se is 3.82, 3.92 and 4.64 Å, against 3.79 Å in the perfect sheet. Those two sites are 3.94 Å apart.", "Bader_charges_e": ["Ge +1.04"], "nearest_atoms": ["Ge -0.48 -0.11 -0.27", "Se -0.61 -2.22 0.95", "Se 1.12 -0.18 -1.92", "Se -0.64 1.67 1.33", "Se -2.73 -0.48 -1.14", "Se 3.13 -3.00 1.18", "Ge -2.92 -1.10 1.35", "Se 3.07 1.68 1.04", "Se -2.57 4.03 -1.17", "Se 1.19 4.04 -1.19", "Ge -0.73 -3.34 -1.43", "Ge 4.93 -1.29 1.27", "Ge -4.56 1.42 -1.25", "Ge 3.10 -3.32 -1.24", "Ge -2.57 3.48 1.26", "Ge 3.18 1.27 -1.43", "Ge 1.26 3.44 1.24"], "next_states_found": [{"higher_by_eV": {"HSE06": 0.36}, "net_spin_μB": 0, "structure": "One Se lies 0.36 Å outwards and 1.08 Å sideways from a site of Se, with 3 Ge at 2.41, 2.65 and 2.69 Å. A site of Ge is empty, and around it Se–Se is 3.84 Å, against 3.79 Å in the perfect sheet. Those two sites are 2.57 Å apart. The sheet bends by 0.3 Å across the cell."}, {"higher_by_eV": {"HSE06": 0.65}, "net_spin_μB": 0, "structure": "A site of Ge is empty, and around it Se–Se is 3.65 (×2) and 3.82 Å, against 3.79 Å in the perfect sheet. The sheet bends by 0.4 Å across the cell."}]}, {"charge": -1, "method": "HSE06", "net_spin_μB": 1, "structure": "A site of Ge is empty, and around it Se–Se is 3.79 (×2) and 3.91 Å, against 3.79 Å in the perfect sheet. The sheet bends by 0.3 Å across the cell.", "largest_moments_μB": ["Se 0.20", "Ge 0.06", "Ge 0.06", "Se 0.05", "Se 0.05"], "charge_correction_eV": 0.6, "nearest_atoms": ["Se 0.00 0.57 -0.82", "Se -1.95 -2.01 1.15", "Se 1.95 -2.01 1.15", "Se -1.91 2.87 1.36", "Se 1.91 2.87 1.36", "Ge -1.81 2.20 -1.08", "Ge 1.81 2.20 -1.08", "Ge -3.74 -0.28 1.35", "Ge 3.74 -0.28 1.35"], "next_states_found": [{"higher_by_eV": {"HSE06": 0.02}, "net_spin_μB": 1, "structure": "A site of Ge is empty, and around it Se–Se is 4.01 and 4.24 (×2) Å, against 3.79 Å in the perfect sheet. The sheet bends by 0.2 Å across the cell."}]}, {"charge": -2, "method": "HSE06", "net_spin_μB": 0, "structure": "A site of Ge is empty, and around it Se–Se is 4.03 and 4.12 (×2) Å, against 3.79 Å in the perfect sheet.", "charge_correction_eV": 2.33, "nearest_atoms": ["Se 0.00 0.46 -1.26", "Se -2.01 -2.01 1.35", "Se 2.02 -2.01 1.35", "Se -1.88 2.77 1.13", "Se 1.88 2.77 1.13", "Ge -1.89 -2.22 -1.09", "Ge 1.90 -2.22 -1.09", "Ge -3.77 -0.24 1.35", "Ge 3.77 -0.24 1.35", "Ge -1.83 2.11 -1.36", "Ge 1.83 2.11 -1.36"]}], "lowest_neutral_shapes_of_the_search": [{"method": "r²SCAN+rVV10, roughly, in the small cell", "above_the_lowest_eV": 0.0, "net_spin_μB": 0, "structure": "One Ge lies 1.12 Å inwards and 1.34 Å sideways from a site of Ge, with 4 Se at 2.29, 2.42 (×2) and 2.47 Å. A site of Ge is empty, and around it Se–Se is 3.72, 3.93 and 4.52 Å, against 3.77 Å in the perfect sheet. Those two sites are 3.96 Å apart."}, {"method": "r²SCAN+rVV10, roughly, in the small cell", "above_the_lowest_eV": 0.34, "net_spin_μB": 0, "structure": "One Se lies 0.38 Å outwards and 1.14 Å sideways from a site of Se, with 3 Ge at 2.43, 2.63 and 2.69 Å. A site of Ge is empty, and around it Se–Se is 3.85 Å, against 3.78 Å in the perfect sheet. Those two sites are 2.56 Å apart. The sheet bends by 0.2 Å across the cell."}, {"method": "r²SCAN+rVV10, roughly, in the small cell", "above_the_lowest_eV": 0.43, "net_spin_μB": 0, "structure": "A site of Ge is empty, and around it Se–Se is 2.49, 3.63 and 4.00 Å, against 3.77 Å in the perfect sheet. Of the host's atoms, these have drawn together: Se–Se from 3.78 to 2.49 Å. The sheet bends by 0.2 Å across the cell."}, {"method": "r²SCAN+rVV10, roughly, in the small cell", "above_the_lowest_eV": 0.5, "net_spin_μB": 0, "structure": "A site of Ge is empty, and around it Se–Se is 3.91, 4.18 and 4.26 Å, against 3.77 Å in the perfect sheet. The sheet bends by 0.2 Å across the cell."}], "run_times": ["r²SCAN+rVV10 single point in our DFT code (48 atoms): 20 s on 4 vCPUs (AMD EPYC).", "r²SCAN+rVV10 rough relaxations of the search, up to eight in turn, in our DFT code, 19 runs (47 atoms): 71 to 2,732 s each on 4 vCPUs (AMD EPYC, Intel Xeon).", "relaxations with a learned potential, and not DFT (47 atoms): 7 s on one shared H100.", "relaxations with the learned potential PET-MAD, and not DFT (47 atoms): 48 s on 16 vCPUs (Intel Xeon).", "r²SCAN+rVV10 single point in our DFT code, 6 runs (99 to 100 atoms): 39 to 153 s each on 16 vCPUs (AMD EPYC, Intel Xeon).", "r²SCAN+rVV10 relaxation in our DFT code, 15 runs (99 atoms): 83 to 336 s each on 16 vCPUs (AMD EPYC).", "HSE06 single point in our DFT code (100 atoms): 10 s on one H200.", "HSE06 relaxation in our DFT code, 4 runs (99 atoms): 248 to 370 s each on 16 vCPUs (AMD EPYC, Intel Xeon).", "HSE06 relaxation in our DFT code, 18 runs (99 atoms): 16 to 38 s each on one H200.", "HSE06 search for a lower electronic state in our DFT code, 2 runs (99 atoms): 1,338 to 1,718 s each on 16 vCPUs (Intel Xeon).", "r²SCAN+rVV10 search for a lower electronic state in our DFT code, 4 runs (99 atoms): 144 to 291 s each on 16 vCPUs (AMD EPYC, Intel Xeon).", "screened hybrid single point in our DFT code (100 atoms): 30 s on one H200.", "screened hybrid single point with a search for a lower electronic state in our DFT code (99 atoms): 953 s on 32 vCPUs (AMD EPYC).", "rev-vdW-DF2 single point in our DFT code (100 atoms): 35 s on 16 vCPUs (AMD EPYC).", "rev-vdW-DF2 relaxation with a search for a lower electronic state in our DFT code, 5 runs (99 atoms): 111 to 217 s each on 16 vCPUs (AMD EPYC, Intel Xeon).", "r²SCAN+rVV10 spin–orbit single point in our DFT code (100 atoms): 13 s on one H200.", "r²SCAN+rVV10 spin–orbit single point with a search for a lower electronic state in our DFT code (99 atoms): 381 s on 32 vCPUs (Intel Xeon).", "HSE06 search for a lower electronic state in our DFT code, 4 runs (99 atoms): 29 to 40 s each on one H200.", "screened hybrid single point with a search for a lower electronic state in our DFT code, 4 runs (99 atoms): 48 to 98 s each on one H200.", "r²SCAN+rVV10 spin–orbit single point with a search for a lower electronic state in our DFT code, 3 runs (99 atoms): 11 to 33 s each on one H200."]}